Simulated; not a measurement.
{"formula": "Sc2H2BrCl3", "space_group": "P3m1", "property": "electric field gradients and quadrupole couplings", "method": {"name": "r²SCAN+rVV10", "program": "dft", "known_error": "In our tests on 74 crystals, 83 quadrupole couplings of various elements lay typically 10% from the measured ones, and within 25% four times in five, though small ones can be far off."}, "notes": ["The gradients are for atoms at rest. Vzz is the tensor's principal value of largest size. A coupling is the size of eQVzz/h, for the isotope's tabulated quadrupole moment Q (Stone, IAEA, INDC(NDS)-0833, 2021). A site's number counts its element's sites in the structure's order.", "Our tests had no ²H.", "The remaining notes are on the crystal's structure and ground state.", "The gap of a halide in r²SCAN+rVV10 is typically 25 to 35% too narrow, by our tests."], "values": {"sites": {"Sc1": {"Vzz_1e21_V_per_m2": 1.94, "asymmetry": 0.0, "isotope": "45Sc", "quadrupole_coupling_size_MHz": 10.3, "highest_NQR_line_MHz": 2.21}, "Sc2": {"Vzz_1e21_V_per_m2": 2.22, "asymmetry": 0.0, "isotope": "45Sc", "quadrupole_coupling_size_MHz": 11.8, "highest_NQR_line_MHz": 2.53}, "H1": {"Vzz_1e21_V_per_m2": -0.59, "asymmetry": 0.0, "isotope": "2H", "quadrupole_coupling_size_MHz": 0.041, "highest_NQR_line_MHz": 0.031}, "H2": {"Vzz_1e21_V_per_m2": -0.59, "asymmetry": 0.0, "isotope": "2H", "quadrupole_coupling_size_MHz": 0.041, "highest_NQR_line_MHz": 0.03}, "Br": {"Vzz_1e21_V_per_m2": 8.13, "asymmetry": 0.0, "isotope": "79Br", "quadrupole_coupling_size_MHz": 60.7, "highest_NQR_line_MHz": 30.4}, "Cl1": {"Vzz_1e21_V_per_m2": 1.51, "asymmetry": 0.0, "Vzz_axis": "along c", "isotope": "35Cl", "quadrupole_coupling_size_MHz": 2.97, "highest_NQR_line_MHz": 1.49}, "Cl2": {"Vzz_1e21_V_per_m2": 1.16, "asymmetry": 0.0, "Vzz_axis": "along c", "isotope": "35Cl", "quadrupole_coupling_size_MHz": 2.3, "highest_NQR_line_MHz": 1.15}, "Cl3": {"Vzz_1e21_V_per_m2": 1.28, "asymmetry": 0.0, "Vzz_axis": "along c", "isotope": "35Cl", "quadrupole_coupling_size_MHz": 2.53, "highest_NQR_line_MHz": 1.26}}}, "structure": {"cell": {"a": 3.497, "c": 13.119}, "sites": [["Sc", "1a", 0, 0, 0], ["Sc", "1a", 0, 0, 0.4879], ["H", "1b", "1/3", "2/3", 0.4881], ["H", "1c", "2/3", "1/3", 0.9976], ["Br", "1b", "1/3", "2/3", 0.8576], ["Cl", "1b", "1/3", "2/3", 0.1279], ["Cl", "1c", "2/3", "1/3", 0.3595], ["Cl", "1c", "2/3", "1/3", 0.6168]], "relaxed_in": "r²SCAN+rVV10", "starting_structure": "a calculated one from the Open Quantum Materials Database"}, "ground_state": {"method": "r²SCAN+rVV10", "program": "dft", "energy_above_hull_meV_per_atom": 3, "magnetic_order": "none"}, "notes_on_the_results": {"notes": ["By Löwdin's projections, Cl1's p orbital along the axis of Vzz holds 1.80 electrons, and the two across it 1.81 each on average; Cl2's p orbital along the axis of Vzz holds 1.80 electrons, and the two across it 1.81 each on average; Cl3's p orbital along the axis of Vzz holds 1.80 electrons, and the two across it 1.81 each on average. These counts move charge from anions to cations, so they compare only between sites with like neighbours, and to about 0.03 electron. In our tests an imbalance of under 0.2 electron followed the gradient poorly."]}, "run_times": {"this_property": ["r²SCAN+rVV10 single point with electric field gradients (8 atoms, 324 k-points): 13 s on 4 vCPUs (Intel Xeon).", "r²SCAN+rVV10 single point (8 atoms, 324 k-points): 21 s on 4 vCPUs (Intel Xeon).", "Together these used 2.3 vCPU-minutes."]}}